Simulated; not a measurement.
{"series": "A free film of a compound in the phase polar orthorhombic (Pca2₁) with (011) faces, 8 layers of cations thick, at its crystal's own lattice, with 1 × (HCl taken up) on each face of the cell", "what_changes": "the compound", "about": "These values are gathered from the members' own records, and the series may have further members that aren't given here. A pair of members is compared in the methods that have both. The methods disagree on it if two put it in opposite orders, each by more than any stated margin, and it's otherwise too close to tell if one is within that margin. Signs are counted likewise. A percentage is null where the mean size is within the margin. Agreement between methods doesn't show that they're right.", "quantities": [{"quantity": "the film's energy over the compound's usual crystal, against free HCl at 0 K, in meV per cation", "methods_and_checks": ["Single points, in VASP unless another code is named, on r²SCAN+rVV10 structures that the learned potential PET-MAD searched, at 0 K with static nuclei. One-shot HSE06 is HSE06's energy and levels on r²SCAN+rVV10's orbitals, without self-consistency. It hasn't been checked against measurements. A search with twice the effort, from another seed, found a lower form, by over 0.02 J/m², in 3 of 34 films with an ending or moved ions that keep their phase. The largest gain was 0.09 J/m², or 8% of their mean surface energy. The records give the forms so found, but a film with no such start may have missed as much."], "members": [{"member": "HfO2", "note": "A film that we count as having left this phase is 0.11 J/m² lower in r²SCAN+rVV10. Its faces have over 11 μC/cm² of uncancelled charge. Any faces with which it leaves its phase are passed over, so its faces needn't be those that it has at other thicknesses. The bare film that its change counts from is only metastable, 0.36 J/m² over one that has left the phase, in r²SCAN+rVV10.", "r²SCAN+rVV10": 351.2, "r²SCAN": 311.0, "PBEsol": 289.1, "LDA": 306.5, "one-shot HSE06": 288.0}, {"member": "ZrO2", "note": "A film that we count as having left this phase is 0.14 J/m² lower in r²SCAN+rVV10. Its faces have over 11 μC/cm² of uncancelled charge. Any faces with which it leaves its phase are passed over, so its faces needn't be those that it has at other thicknesses. The bare film that its change counts from is only metastable, 0.37 J/m² over one that has left the phase, in r²SCAN+rVV10.", "r²SCAN+rVV10": 305.0, "r²SCAN": 267.3, "PBEsol": 253.9, "LDA": 271.3, "one-shot HSE06": 253.3}, {"member": "Hf0.5Zr0.5O2", "note": "A film that we count as having left this phase is 0.11 J/m² lower in r²SCAN+rVV10. Its faces have over 11 μC/cm² of uncancelled charge. Any faces with which it leaves its phase are passed over, so its faces needn't be those that it has at other thicknesses. The bare film that its change counts from is only metastable, 0.35 J/m² over one that has left the phase, in r²SCAN+rVV10.", "r²SCAN+rVV10": 322.9, "r²SCAN": 283.8, "PBEsol": 267.6, "LDA": 284.7, "one-shot HSE06": 265.8}], "agreement": {"margin": 3.0, "all methods": {"on_each_member's_sign": {"agree": 3, "disagree": 0}, "on_each_pair's_order": {"agree": 3, "disagree": 0}}, "r²SCAN against r²SCAN+rVV10": {"on_each_member's_sign": {"agree": 3, "disagree": 0}, "on_each_pair's_order": {"agree": 3, "disagree": 0}, "mean_difference": -39.0, "mean_absolute_difference_as_percent_of_the_mean_size": 11.9, "mean_absolute_difference_in_changes_between_members_as_percent_of_their_mean_size": 5.4}, "PBEsol against r²SCAN+rVV10": {"on_each_member's_sign": {"agree": 3, "disagree": 0}, "on_each_pair's_order": {"agree": 3, "disagree": 0}, "mean_difference": -56.2, "mean_absolute_difference_as_percent_of_the_mean_size": 17.2, "mean_absolute_difference_in_changes_between_members_as_percent_of_their_mean_size": 23.8}, "LDA against r²SCAN+rVV10": {"on_each_member's_sign": {"agree": 3, "disagree": 0}, "on_each_pair's_order": {"agree": 3, "disagree": 0}, "mean_difference": -38.9, "mean_absolute_difference_as_percent_of_the_mean_size": 11.9, "mean_absolute_difference_in_changes_between_members_as_percent_of_their_mean_size": 23.8}, "one-shot HSE06 against r²SCAN+rVV10": {"on_each_member's_sign": {"agree": 3, "disagree": 0}, "on_each_pair's_order": {"agree": 3, "disagree": 0}, "mean_difference": -57.3, "mean_absolute_difference_as_percent_of_the_mean_size": 17.6, "mean_absolute_difference_in_changes_between_members_as_percent_of_their_mean_size": 24.9}}}, {"quantity": "the film's gap, in eV", "methods_and_checks": ["Single points, in VASP unless another code is named, on r²SCAN+rVV10 structures that the learned potential PET-MAD searched, at 0 K with static nuclei. One-shot HSE06 is HSE06's energy and levels on r²SCAN+rVV10's orbitals, without self-consistency. The crystals' ionisation energies in HSE06, one-shot or self-consistent, against 9 from photoemission on oxides and GaN: 7% off on average (our mark is 10%), and 3 are too large in size; the changes between them are 71% off (mark 50%), and 24 of 27 go the right way. This missed our marks. A search with twice the effort, from another seed, found a lower form, by over 0.02 J/m², in 3 of 34 films with an ending or moved ions that keep their phase. The largest gain was 0.09 J/m², or 8% of their mean surface energy. The records give the forms so found, but a film with no such start may have missed as much. With hydrogen on the faces, the levels depend on which of several nearly tied arrangements is lowest. In 33 of our first 94 watered films with several forms, those within 0.1 eV of each other differed by over 0.5 eV in the vacuum's step, and by up to 1.9 eV, or 30% of an ionisation energy. One-shot gaps are wider than self-consistent ones by 10% in TiO2, 32% in CeO2, and within 5% of them in our other compounds that had both."], "members": [{"member": "HfO2", "note": "A film that we count as having left this phase is 0.11 J/m² lower in r²SCAN+rVV10. Its faces have over 11 μC/cm² of uncancelled charge. Any faces with which it leaves its phase are passed over, so its faces needn't be those that it has at other thicknesses. The bare film that its change counts from is only metastable, 0.36 J/m² over one that has left the phase, in r²SCAN+rVV10.", "r²SCAN+rVV10": 2.8, "one-shot HSE06": 3.95}, {"member": "ZrO2", "note": "A film that we count as having left this phase is 0.14 J/m² lower in r²SCAN+rVV10. Its faces have over 11 μC/cm² of uncancelled charge. Any faces with which it leaves its phase are passed over, so its faces needn't be those that it has at other thicknesses. The bare film that its change counts from is only metastable, 0.37 J/m² over one that has left the phase, in r²SCAN+rVV10.", "r²SCAN+rVV10": 2.83, "one-shot HSE06": 3.97}, {"member": "Hf0.5Zr0.5O2", "note": "A film that we count as having left this phase is 0.11 J/m² lower in r²SCAN+rVV10. Its faces have over 11 μC/cm² of uncancelled charge. Any faces with which it leaves its phase are passed over, so its faces needn't be those that it has at other thicknesses. The bare film that its change counts from is only metastable, 0.35 J/m² over one that has left the phase, in r²SCAN+rVV10.", "r²SCAN+rVV10": 2.88, "one-shot HSE06": 4.04}], "agreement": {"margin": 0.05, "one-shot HSE06 against r²SCAN+rVV10": {"on_each_member's_sign": {"agree": 3, "disagree": 0}, "on_each_pair's_order": {"agree": 1, "disagree": 0, "too_close_to_tell": 2}, "mean_difference": 1.15, "mean_absolute_difference_as_percent_of_the_mean_size": 40.5, "mean_absolute_difference_in_changes_between_members_as_percent_of_their_mean_size": 25.0}}}, {"quantity": "the energy of the change from the bare film, against free HCl at 0 K, in eV for each (HCl taken up)", "methods_and_checks": ["Single points, in VASP unless another code is named, on r²SCAN+rVV10 structures that the learned potential PET-MAD searched, at 0 K with static nuclei. One-shot HSE06 is HSE06's energy and levels on r²SCAN+rVV10's orbitals, without self-consistency. It hasn't been checked against measurements. A search with twice the effort, from another seed, found a lower form, by over 0.02 J/m², in 3 of 34 films with an ending or moved ions that keep their phase. The largest gain was 0.09 J/m², or 8% of their mean surface energy. The records give the forms so found, but a film with no such start may have missed as much."], "members": [{"member": "HfO2", "note": "A film that we count as having left this phase is 0.11 J/m² lower in r²SCAN+rVV10. Its faces have over 11 μC/cm² of uncancelled charge. Any faces with which it leaves its phase are passed over, so its faces needn't be those that it has at other thicknesses. The bare film that its change counts from is only metastable, 0.36 J/m² over one that has left the phase, in r²SCAN+rVV10.", "r²SCAN+rVV10": -2.546, "r²SCAN": -2.382, "PBEsol": -2.231, "LDA": -2.526, "one-shot HSE06": -2.282}, {"member": "ZrO2", "note": "A film that we count as having left this phase is 0.14 J/m² lower in r²SCAN+rVV10. Its faces have over 11 μC/cm² of uncancelled charge. Any faces with which it leaves its phase are passed over, so its faces needn't be those that it has at other thicknesses. The bare film that its change counts from is only metastable, 0.37 J/m² over one that has left the phase, in r²SCAN+rVV10.", "r²SCAN+rVV10": -2.412, "r²SCAN": -2.253, "PBEsol": -2.102, "LDA": -2.405, "one-shot HSE06": -2.174}, {"member": "Hf0.5Zr0.5O2", "note": "A film that we count as having left this phase is 0.11 J/m² lower in r²SCAN+rVV10. Its faces have over 11 μC/cm² of uncancelled charge. Any faces with which it leaves its phase are passed over, so its faces needn't be those that it has at other thicknesses. The bare film that its change counts from is only metastable, 0.35 J/m² over one that has left the phase, in r²SCAN+rVV10.", "r²SCAN+rVV10": -2.486, "r²SCAN": -2.324, "PBEsol": -2.166, "LDA": -2.462, "one-shot HSE06": -2.229}], "agreement": {"margin": 0.03, "all methods": {"on_each_member's_sign": {"agree": 3, "disagree": 0}, "on_each_pair's_order": {"agree": 3, "disagree": 0}}, "r²SCAN against r²SCAN+rVV10": {"on_each_member's_sign": {"agree": 3, "disagree": 0}, "on_each_pair's_order": {"agree": 3, "disagree": 0}, "mean_difference": 0.162, "mean_absolute_difference_as_percent_of_the_mean_size": 6.5, "mean_absolute_difference_in_changes_between_members_as_percent_of_their_mean_size": 3.7}, "PBEsol against r²SCAN+rVV10": {"on_each_member's_sign": {"agree": 3, "disagree": 0}, "on_each_pair's_order": {"agree": 3, "disagree": 0}, "mean_difference": 0.315, "mean_absolute_difference_as_percent_of_the_mean_size": 12.7, "mean_absolute_difference_in_changes_between_members_as_percent_of_their_mean_size": 7.5}, "LDA against r²SCAN+rVV10": {"on_each_member's_sign": {"agree": 3, "disagree": 0}, "on_each_pair's_order": {"agree": 3, "disagree": 0}, "mean_difference": 0.017, "mean_absolute_difference_as_percent_of_the_mean_size": 0.7, "mean_absolute_difference_in_changes_between_members_as_percent_of_their_mean_size": 12.7}, "one-shot HSE06 against r²SCAN+rVV10": {"on_each_member's_sign": {"agree": 3, "disagree": 0}, "on_each_pair's_order": {"agree": 3, "disagree": 0}, "mean_difference": 0.253, "mean_absolute_difference_as_percent_of_the_mean_size": 10.2, "mean_absolute_difference_in_changes_between_members_as_percent_of_their_mean_size": 19.4}}}, {"quantity": "the vacuum's level beside the polarisation's negative face, over that beside its positive one, in eV", "methods_and_checks": ["Single points, in VASP unless another code is named, on r²SCAN+rVV10 structures that the learned potential PET-MAD searched, at 0 K with static nuclei. One-shot HSE06 is HSE06's energy and levels on r²SCAN+rVV10's orbitals, without self-consistency. It hasn't been checked against measurements. A search with twice the effort, from another seed, found a lower form, by over 0.02 J/m², in 3 of 34 films with an ending or moved ions that keep their phase. The largest gain was 0.09 J/m², or 8% of their mean surface energy. The records give the forms so found, but a film with no such start may have missed as much. With hydrogen on the faces, the levels depend on which of several nearly tied arrangements is lowest. In 33 of our first 94 watered films with several forms, those within 0.1 eV of each other differed by over 0.5 eV in the vacuum's step, and by up to 1.9 eV, or 30% of an ionisation energy."], "members": [{"member": "HfO2", "note": "A film that we count as having left this phase is 0.11 J/m² lower in r²SCAN+rVV10. Its faces have over 11 μC/cm² of uncancelled charge. Any faces with which it leaves its phase are passed over, so its faces needn't be those that it has at other thicknesses. The bare film that its change counts from is only metastable, 0.36 J/m² over one that has left the phase, in r²SCAN+rVV10.", "r²SCAN+rVV10": 2.32, "r²SCAN": 2.32, "PBEsol": 2.11, "LDA": 2.1}, {"member": "ZrO2", "note": "A film that we count as having left this phase is 0.14 J/m² lower in r²SCAN+rVV10. Its faces have over 11 μC/cm² of uncancelled charge. Any faces with which it leaves its phase are passed over, so its faces needn't be those that it has at other thicknesses. The bare film that its change counts from is only metastable, 0.37 J/m² over one that has left the phase, in r²SCAN+rVV10.", "r²SCAN+rVV10": 1.82, "r²SCAN": 1.82, "PBEsol": 1.65, "LDA": 1.68}, {"member": "Hf0.5Zr0.5O2", "note": "A film that we count as having left this phase is 0.11 J/m² lower in r²SCAN+rVV10. Its faces have over 11 μC/cm² of uncancelled charge. Any faces with which it leaves its phase are passed over, so its faces needn't be those that it has at other thicknesses. The bare film that its change counts from is only metastable, 0.35 J/m² over one that has left the phase, in r²SCAN+rVV10.", "r²SCAN+rVV10": 1.99, "r²SCAN": 1.99, "PBEsol": 1.81, "LDA": 1.82}], "agreement": {"margin": 0.05, "all methods": {"on_each_member's_sign": {"agree": 3, "disagree": 0}, "on_each_pair's_order": {"agree": 3, "disagree": 0}}, "r²SCAN against r²SCAN+rVV10": {"on_each_member's_sign": {"agree": 3, "disagree": 0}, "on_each_pair's_order": {"agree": 3, "disagree": 0}, "mean_difference": 0.0, "mean_absolute_difference_as_percent_of_the_mean_size": 0.0, "mean_absolute_difference_in_changes_between_members_as_percent_of_their_mean_size": 0.0}, "PBEsol against r²SCAN+rVV10": {"on_each_member's_sign": {"agree": 3, "disagree": 0}, "on_each_pair's_order": {"agree": 3, "disagree": 0}, "mean_difference": -0.187, "mean_absolute_difference_as_percent_of_the_mean_size": 9.1, "mean_absolute_difference_in_changes_between_members_as_percent_of_their_mean_size": 8.0}, "LDA against r²SCAN+rVV10": {"on_each_member's_sign": {"agree": 3, "disagree": 0}, "on_each_pair's_order": {"agree": 3, "disagree": 0}, "mean_difference": -0.177, "mean_absolute_difference_as_percent_of_the_mean_size": 8.6, "mean_absolute_difference_in_changes_between_members_as_percent_of_their_mean_size": 16.0}}}, {"quantity": "the polar shift in the film's middle, as a percentage of the crystal's", "methods_and_checks": ["Single points, in VASP unless another code is named, on r²SCAN+rVV10 structures that the learned potential PET-MAD searched, at 0 K with static nuclei. One-shot HSE06 is HSE06's energy and levels on r²SCAN+rVV10's orbitals, without self-consistency. It hasn't been checked against measurements. A search with twice the effort, from another seed, found a lower form, by over 0.02 J/m², in 3 of 34 films with an ending or moved ions that keep their phase. The largest gain was 0.09 J/m², or 8% of their mean surface energy. The records give the forms so found, but a film with no such start may have missed as much. With hydrogen on the faces, the levels depend on which of several nearly tied arrangements is lowest. In 33 of our first 94 watered films with several forms, those within 0.1 eV of each other differed by over 0.5 eV in the vacuum's step, and by up to 1.9 eV, or 30% of an ionisation energy."], "members": [{"member": "HfO2", "note": "A film that we count as having left this phase is 0.11 J/m² lower in r²SCAN+rVV10. Its faces have over 11 μC/cm² of uncancelled charge. Any faces with which it leaves its phase are passed over, so its faces needn't be those that it has at other thicknesses. The bare film that its change counts from is only metastable, 0.36 J/m² over one that has left the phase, in r²SCAN+rVV10.", "r²SCAN+rVV10": 65.0}, {"member": "ZrO2", "note": "A film that we count as having left this phase is 0.14 J/m² lower in r²SCAN+rVV10. Its faces have over 11 μC/cm² of uncancelled charge. Any faces with which it leaves its phase are passed over, so its faces needn't be those that it has at other thicknesses. The bare film that its change counts from is only metastable, 0.37 J/m² over one that has left the phase, in r²SCAN+rVV10.", "r²SCAN+rVV10": 61.0}, {"member": "Hf0.5Zr0.5O2", "note": "A film that we count as having left this phase is 0.11 J/m² lower in r²SCAN+rVV10. Its faces have over 11 μC/cm² of uncancelled charge. Any faces with which it leaves its phase are passed over, so its faces needn't be those that it has at other thicknesses. The bare film that its change counts from is only metastable, 0.35 J/m² over one that has left the phase, in r²SCAN+rVV10.", "r²SCAN+rVV10": 61.0}]}]}